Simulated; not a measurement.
{"property": "capture of carriers at a defect's level", "host": "diamond", "formula": "C", "space_group": "Fd-3m", "defect": "B on a site of C next to Mg on a site of C", "symbol": "B_C–Mg_C", "level": "(+1/0)", "series": ["Capture at the levels of B_C–Mg_C in diamond", "Capture at the (+1/0) level of B_C in diamond, alone and with a neighbouring defect", "Capture at the (+1/0) level of Mg_C in diamond, alone and with a neighbouring defect"], "method": "Every value is calculated by DFT, and not measured, in our plane-wave PAW DFT code. Each is under its method's name: the screened hybrid HSE06; DD-r²SCAN, which is r²SCAN with a share of 1/ε∞ = 0.173 of unscreened exact exchange; the middle-range hybrid HISS; or plain r²SCAN, whose gap is too narrow. The cell has 216 sites, on r²SCAN's lattice, with a shifted 2×2×2 k-mesh and smooth cutoffs centred on 390 eV (HSE06, DD-r²SCAN, HISS and r²SCAN). Each charge's start came from a search of many sites, shapes and spins in r²SCAN and HSE06, on an earlier build. HSE06 relaxed those starts. To find two states that a downhill path joins, one charge's structure is then given the other charge and relaxed. Each method relaxed both states at those spins, and followed each along the line through the minima, with closed shells kept unpolarised. Lower electronic states were searched for at both minima's structures, and not at the other points. The points take a looser SCF tolerance than the default, which moved a test's energy by under 0.2 meV. Where the carrier leaves its orbital on the defect, the difference of the two curves is extended as a straight line. Levels have Kumagai and Oba's correction (Phys. Rev. B 89, 195205), and count from that method's own band edges. Cross-sections follow Alkauskas, Yan and Van de Walle (Phys. Rev. B 90, 075202), on each method's anharmonic curves. All take HSE06's electron–phonon coupling with the bands within 26 meV of the edge, uncorrected for the cell's charge, and a point charge's Sommerfeld factor at HSE06's harmonic mean mass. That analysis is by our own code. There is no spin–orbit coupling, dispersion term, vibrational entropy or narrowing of the gap by vibrations.", "lab_check": {"result": "This kind missed most of the marks that were set before it was compared with measurements. Only its levels passed. The figures are HSE06's, mostly for Si, Ge and GaN, and no gate oxide or silicon nitride was checked.", "levels": "Passed in HSE06 and DD-r²SCAN, and missed in the other two. 55 of 57 were found, and missed by 0.13 eV on average (10% of the gap), and by up to 0.67. DD-r²SCAN's missed by 0.13, HISS's by 0.18 and r²SCAN's by 0.28. Differences within a host missed by 0.14 eV, which is 90% of their mean size, though those over 0.2 eV had the right sign in 93% of pairs. The only three in oxides (Ga₂O₃ and ZnO) were all about 0.4 eV too shallow (34 to 71% of their depth). HSE06's gaps of GaN and AlN are 8% too narrow, and the other hybrids' 5 to 16% too wide. Oxides' gaps may be further off.", "relaxation_energies": "Missed. 20 were too large by 0.17 eV on average (53% of the measured mean), as an offset and not a factor, and the other hybrids' were larger still. In GaN about 0.07 eV of that comes from how the measured ones are defined. Changes within a host were good to 28%, and those over 0.1 eV had the right sign in 96% of pairs. Ten phonon energies were 37% too low, largely as they leave out the ions beyond the cell.", "light": "Missed. All 16 energies were too low, by 0.45 eV on average (17%; DD-r²SCAN's missed by 12% and HISS's by 11%) and by up to 1.3 in ZnO, though changes over 0.2 eV within a host all had the right sign. Ten widths in GaN were within 11% on average, but their order was unreliable.", "cross_sections": "Missed badly. 30 of 44 got a value. The 16 that release under three times their relaxation energy were off by a median factor of 10, and by up to 10⁵. The other 14 were off by a median factor of about 6,000, and by up to 10¹⁰ or more, nearly all too low, as were all 7 at attractive centres.", "barriers": "Missed. The cross-sections' own had a value for only 11, which missed by 0.02 eV on average, or as much as their size. Of the 16 classical barriers on the curves, 8 were under 0.1 eV, and the rest were 0.12 to 2.3 eV. So a high barrier or a small cross-section here doesn't show that the real capture is slow."}, "known_error": "A random sample, of 69 levels of 25 defects, was repeated in HSE06 in a cell about twice as large, at one k-point. In gaps over 2 eV the levels moved by 0.3% of the gap on average, the relaxation energies by 1.5% of their mean and the barriers by 5% of theirs. In narrower gaps those were 1.3%, 7% and 27%, the last mostly in a few cases. Cross-sections typically moved under twofold, but at worst by over 10⁵ (in Ge). By the later, fuller set of those repeats, about one in nine distances between the minima, and one in seven Huang–Rhys factors, moved by 10% or more. Searching 26 crossings in all coordinates changed their barriers by about 20% of their mean, and lowered 5 by over 0.1 eV. In a small cell, VASP's HSE06 repeated 172 sums of the two relaxation energies to 0.3% of their mean in the wider gaps, and to 0.5% in the narrower. In one more it ended in another electronic state, and was 55% higher. A barrier that rests on an extended curve is rough. Searching 61 defects again, with three times the random moves, found a lower state at 7 of their 183 stable charges (4%).", "definitions": "Q is the mass-weighted distance along the straight line from the higher charge's minimum (x = 0) to the lower's (x = 1). A charge's relaxation energy is its energy at the other's structure above its own minimum. Its phonon energy is from the cell's curvature along Q about that minimum, and its Huang–Rhys factor counts the phonons in its relaxation. A barrier on the curves is the least classical energy at which the two states meet, with the carrier at its band's edge. Tunnelling or a crossing off the line can make a real activation energy far lower, and a repulsive centre's field adds to it. Marcus's is (released − λ)²/4λ, for the mean relaxation energy λ, where the two are within twofold. A capture is inverted if it releases more than the final charge's relaxation energy. Light's energies are vertical ones, between the level and that band's edge. They're given where they lie in the gap and both charges keep the carrier on the defect, and don't show that it glows. A width is at half height, for a Gaussian. It takes one vibration along the line for all those in the cell, and so is narrower than they would give wherever soft and stiff ones both take part. A cross-section is for direct capture by many phonons alone, into one final structure, and is the coefficient over √(3kT/m), with the density-of-states mass. It leaves out capture through excited or hydrogen-like states, other vibrations, Auger capture and light, so a real one can be far larger. The carrier is taken to be in its band, though many oxides trap holes by themselves. A host's atom between the sites, with an empty site beside it, has sometimes just swung aside by about 1 Å, with its bonds whole. A small v is a vacancy.", "notes_with_values_in_HSE06_unless_they_name_another_method": ["Some of these results are doubtful; see the notes after them."], "band_gap_eV": {"HSE06": 5.29, "DD-r²SCAN": 5.59, "HISS": 6.02, "r²SCAN": 4.36}, "level_above_valence_band_eV": {"HSE06": 1.32, "DD-r²SCAN": 1.45, "HISS": 1.59, "r²SCAN": 0.89}, "distance_between_the_minima_u½Å": {"HSE06": 0.47, "DD-r²SCAN": 0.49, "HISS": 0.56, "r²SCAN": 0.42}, "longest_move_of_an_atom_Å": {"HSE06": 0.06, "DD-r²SCAN": 0.06, "HISS": 0.07, "r²SCAN": 0.05}, "states": [{"charge": 1, "net_spin_μB": 2, "structure_in_HSE06": "One B lies 0.64 Å from a 4-fold site of C, with 3 C at 1.52 Å and 1 Mg at 1.86 Å. One Mg lies 0.32 Å from a 4-fold site of C, with 1 B at 1.86 Å and 11 C at 1.92 to 2.57 Å. Those two atoms are 1.86 Å apart. Only an atom's twelve nearest neighbours are counted, and others may be as near as the last.", "relaxation_energy_eV": {"HSE06": 0.17, "DD-r²SCAN": 0.18, "HISS": 0.21, "r²SCAN": 0.14}, "phonon_energy_meV": {"HSE06": 79, "DD-r²SCAN": 78, "HISS": 74, "r²SCAN": 81}, "Huang_Rhys_factor": {"HSE06": 2.1, "DD-r²SCAN": 2.3, "HISS": 2.8, "r²SCAN": 1.7}}, {"charge": 0, "net_spin_μB": 1, "structure_in_HSE06": "One B lies 0.60 Å from a 4-fold site of C, with 3 C at 1.52 Å and 1 Mg at 1.88 Å. One Mg lies on a 4-fold site of C, with 11 C at 1.87 to 2.59 Å and 1 B at 1.88 Å. Those two atoms are 1.88 Å apart. Only an atom's twelve nearest neighbours are counted, and others may be as near as the last.", "relaxation_energy_eV": {"HSE06": 0.17, "DD-r²SCAN": 0.19, "HISS": 0.22, "r²SCAN": 0.1}, "phonon_energy_meV": {"HSE06": 81, "DD-r²SCAN": 81, "HISS": 78, "r²SCAN": 78}, "Huang_Rhys_factor": {"HSE06": 2.1, "DD-r²SCAN": 2.3, "HISS": 2.9, "r²SCAN": 1.2}}], "electron_capture": {"reaction": "B_C–Mg_C(+1) + e⁻ → B_C–Mg_C(0)", "centre": "attractive", "energy_released_eV": {"HSE06": 3.97, "DD-r²SCAN": 4.14, "HISS": 4.43, "r²SCAN": 3.47}, "barrier_rests_on_an_extended_curve_in": "HSE06, DD-r²SCAN and HISS", "barrier_on_the_curves_eV": {"HSE06": "over 2.5", "DD-r²SCAN": "over 2.5", "HISS": "over 2.5", "r²SCAN": "over 2.5"}, "Marcus's_barrier_eV": {"HSE06": "over 2.5", "DD-r²SCAN": "over 2.5", "HISS": "over 2.5", "r²SCAN": "over 2.5"}, "emitted_light_eV": {"HSE06": 3.8, "DD-r²SCAN": 3.95, "HISS": 4.21, "r²SCAN": 3.37}, "its_width_at_0_K_eV": {"HSE06": 0.27, "DD-r²SCAN": 0.29, "HISS": 0.31, "r²SCAN": 0.16}, "absorbed_light_that_frees_the_carrier_eV": {"HSE06": 4.14, "DD-r²SCAN": 4.31, "HISS": 4.64, "r²SCAN": 3.61}, "doubts_on_the_cross_section": "In HSE06 the capture releases over three times its relaxation energy, where one vibration gives far too little, and other routes usually take over. An attractive centre often captures much faster through its hydrogen-like states.", "direct_multiphonon_cross_section_at_300_K_cm²": {"HSE06": "under 1e-24", "DD-r²SCAN": "under 1e-24", "HISS": "under 1e-24", "r²SCAN": "under 1e-24"}, "in_HSE06": {"coupling_eV_per_u½Å": 0.038, "coupling_taken_at": "B_C–Mg_C(0)", "Sommerfeld_factor_at_300_K": 17.0}}, "hole_capture": {"reaction": "B_C–Mg_C(0) + h⁺ → B_C–Mg_C(+1)", "centre": "neutral", "energy_released_eV": {"HSE06": 1.32, "DD-r²SCAN": 1.45, "HISS": 1.59, "r²SCAN": 0.89}, "barrier_rests_on_an_extended_curve_in": "r²SCAN", "barrier_on_the_curves_eV": {"DD-r²SCAN": "over 2.5", "HISS": "over 2.5"}, "Marcus's_barrier_eV": {"HSE06": 1.99, "DD-r²SCAN": 2.2, "HISS": 2.18, "r²SCAN": 1.27}, "emitted_light_eV": {"HSE06": 1.16, "DD-r²SCAN": 1.27, "HISS": 1.38, "r²SCAN": 0.75}, "its_width_at_0_K_eV": {"HSE06": 0.27, "DD-r²SCAN": 0.28, "HISS": 0.29}, "absorbed_light_that_frees_the_carrier_eV": {"HSE06": 1.49, "DD-r²SCAN": 1.64, "HISS": 1.81, "r²SCAN": 0.99}, "doubts_on_the_cross_section": "In HSE06 the capture releases over three times its relaxation energy, where one vibration gives far too little, and other routes usually take over.", "direct_multiphonon_cross_section_at_300_K_cm²": {"HSE06": 4e-23, "DD-r²SCAN": 4.2e-24, "HISS": "under 1e-24", "r²SCAN": 1.1e-20}, "in_HSE06": {"coupling_eV_per_u½Å": 0.053, "coupling_taken_at": "B_C–Mg_C(+1)", "Sommerfeld_factor_at_300_K": 1.0, "coefficient_at_300_K_cm³_per_s": 6e-16, "cross_section_cm²": {"150 K": 3.4e-23, "450 K": 8.8e-23}, "its_activation_energy_near_300_K_eV": 0.03}}, "agreement_between_methods": {"the_level_lies": {"in the gap's lower half": "HSE06, DD-r²SCAN, HISS and r²SCAN"}, "the_lower_barrier_on_the_curves_is": {"neither, within 0.05 eV or both too high": "HSE06, DD-r²SCAN and HISS", "the hole's": "r²SCAN"}, "the_electron's_capture_is": {"inverted": "HSE06, DD-r²SCAN, HISS and r²SCAN"}, "the_hole's_capture_is": {"inverted": "HSE06, DD-r²SCAN, HISS and r²SCAN"}, "range_of_λ_among_the_hybrids_as_percent_of_its_mean": 25}, "atoms_in_HSE06": {"orbital_that_takes_the_carrier": "By Löwdin's projections at x = 0.5 and one k-point, which can make like atoms differ, it has 33% on C4 (mostly p) and 32% on C5 (mostly p), and 8% on the half of the atoms that is furthest from the defect.", "bonds_and_near_distances_that_change_most_Å_from_+1_to_0": ["C4–Mg1 1.925 → 1.874", "C5–Mg1 1.925 → 1.874", "C3–Mg1 2.324 → 2.365", "C2–Mg1 2.324 → 2.361", "C1–Mg1 2.324 → 2.361", "C8–C7 1.540 → 1.517"], "columns": "atom | place at x = 0, in Å from the defect's middle | move to x = 1, in Å | moments at x = 0 and 1, in μB", "nearest_atoms": ["B1 | 0.54 0.54 -0.54 | -0.03 -0.02 0.02 | 0.00 0.00", "Mg1 | -0.54 -0.54 0.54 | -0.03 -0.03 0.03 | 0.13 0.07", "C1 | 1.10 -0.77 -1.10 | -0.01 0.00 0.00 | 0.00 0.00", "C2 | 1.10 1.10 0.77 | -0.01 0.00 0.00 | 0.00 0.00", "C3 | -0.77 1.10 -1.10 | 0.00 0.00 0.00 | 0.00 0.00", "C4 | -1.76 0.30 1.76 | 0.04 0.00 0.00 | 0.34 0.07", "C5 | -1.76 -1.76 -0.30 | 0.04 0.00 0.00 | 0.34 0.07", "C6 | 0.30 -1.76 1.76 | 0.02 -0.01 0.01 | 0.34 0.38", "C7 | -0.73 1.08 2.53 | -0.02 0.02 0.02 | 0.03 0.00", "C8 | -1.62 1.97 3.42 | 0.01 0.01 0.01 | 0.03 0.01"]}, "curves_in_HSE06": {"columns": "x | Q in u½Å | the cell's energy in eV above its own minimum, of B_C–Mg_C(+1) | of B_C–Mg_C(0). Brackets mark a point that the curve leaves out, as one charge's electrons are changing their state there or before it, and a dash one that wasn't obtained.", "points": ["-4.08 | -1.92 | 2.592 | –", "-2.97 | -1.39 | 1.393 | –", "-1.92 | -0.90 | 0.594 | –", "-0.92 | -0.43 | 0.138 | (0.366)", "0.00 | 0.00 | 0.000 | 0.170", "0.25 | 0.12 | 0.010 | 0.096", "0.50 | 0.23 | 0.041 | 0.043", "0.75 | 0.35 | 0.093 | 0.011", "1.00 | 0.47 | 0.167 | 0.000", "1.90 | 0.89 | 0.608 | 0.142", "2.86 | 1.34 | 1.373 | 0.602", "3.82 | 1.79 | 2.462 | 1.399", "4.85 | 2.28 | 3.942 | 2.595"]}, "host_crystal": {"primitive_cell_Å": ["0.0000 1.7799 -1.7799", "-1.7799 -1.7799 0.0000", "0.0000 1.7799 1.7799"], "supercell_matrix": [[-3, 0, 3], [-3, 0, -3], [-3, -6, -3]], "nearest_image_Å": 10.7, "means_over_directions_in_r²SCAN": {"optical_permittivity": 5.78, "static_permittivity": 5.78}, "masses_of_one_band_and_valley_in_HSE06": {"electron": {"density_of_states": 0.48, "harmonic_mean": 0.37}, "hole": {"density_of_states": 0.61, "harmonic_mean": 0.33}}}, "notes_on_the_results": {"notes_with_values_in_HSE06_unless_they_name_another_method": ["In r²SCAN the carrier changes its orbital on the defect between the minima. The curves keep to one orbital, so barriers beyond that change are less sure."]}, "run_times": ["HSE06 relaxation and search for lower electronic states in our DFT code, 3 runs (216 atoms): 23 to 31 s each on one H100.", "HSE06 in our DFT code: both charges' relaxations, the points of both curves, and the searches for lower electronic states (216 atoms): 251 s on one H100.", "HSE06 relaxation of the perfect supercell, and band edges in the primitive cell, in our DFT code (216 atoms): 9 s on one H200.", "HSE06 electron–phonon couplings with the band edges in our DFT code (216 atoms): 143 s on one H100.", "DD-r²SCAN in our DFT code: both charges' relaxations, the points of both curves, and the searches for lower electronic states (216 atoms): 263 s on one H100.", "DD-r²SCAN relaxation of the perfect supercell, and band edges in the primitive cell, in our DFT code (216 atoms): 15 s on one H200.", "HISS in our DFT code: both charges' relaxations, the points of both curves, and the searches for lower electronic states (216 atoms): 350 s on one H100.", "HISS relaxation of the perfect supercell, and band edges in the primitive cell, in our DFT code (216 atoms): 27 s on one H200.", "r²SCAN in our DFT code: both charges' relaxations, the points of both curves, and the searches for lower electronic states (216 atoms): 1,459 s on 32 vCPUs (AMD EPYC 9755).", "r²SCAN relaxation of the perfect supercell, and band edges in the primitive cell, in our DFT code (216 atoms): 27 s on 32 vCPUs (Intel Xeon)."]}